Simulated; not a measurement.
{"formula": "TlCrF3", "space_group": "P4/mbm", "property": "relaxed structure and formation energy", "method": {"name": "r²SCAN+U (U = 1 eV on Cr)", "program": "our DFT code", "known_error": "On oxides and halides with a U in our tests, it missed measured formation enthalpies by 0.03 eV per atom and volumes by 1% on average. Its competing phases and elements may have used any of our builds. Put on one zero, their energies agreed within 0.13 meV per atom in nine of ten, but about one magnetic run in fifty ended in another state."}, "notes": ["A learned potential took the relaxation's first steps, and DFT finished it. No distortion of lower symmetry was looked for, except any that an order of spins or orbitals brings, so the crystal may be unstable against one.", "The values with spin–orbit coupling rest on a further run, with no atom moved and the spins started along c. All the others leave it out. In our tests on six compounds, our DFT code and VASP differed by 0.01 eV per atom on average in the coupling's effect on the formation energy.", "The hull is built from a list of measured and predicted phases of these elements, in the same method. Most of those were relaxed by a learned potential and then loosely by DFT, which in a few left the potential's cell as it was.", "The energies of the metals with a U, and of O₂, F₂ and Cl₂, each have a shift that is fitted to measured formation enthalpies.", "In our tests on fluorides of Cr and Co, the method favoured the metal's higher valence by about 0.2 eV per metal atom, which bears on the energy above the hull.", "A label such as F1 counts that element's sites, in the structure's order.", "The formation energy is relative to hcp Tl, Cr's fitted energy and F₂'s fitted energy.", "Its gap is called direct or indirect in the zone of the magnetic cell, which is twice as large as the crystal's primitive cell and folds its bands.", "In our tests on five chlorides and bromides, the gap in r²SCAN with a U was up to 1.5 eV too narrow. We have tested no fluoride, whose gap may be several eV too narrow.", "With spin–orbit coupling a gap in r²SCAN+U is usually too narrow, so it needn't be nearer the real one than the gap without.", "r²SCAN+U can choose the wrong magnetic order, or give one to a crystal that really has none."], "caution": "Some of these results are doubtful; see the notes after them.", "values": {"formation_energy_eV_per_atom": -2.422, "energy_above_hull_meV_per_atom": 32, "band_gap_eV": 1.44, "gap_is_direct": false, "least_direct_gap_eV": 1.61, "density_g_per_cm3": 6.77, "volume_Å3_per_atom": 15.37, "magnetic_order": "antiferromagnetic", "kind_of_order_is_decided_in_this_method": true, "net_moment_μB_per_formula_unit": 0.0, "formation_energy_with_spin_orbit_eV_per_atom": -2.382, "band_gap_with_spin_orbit_eV": 1.25, "dimensions_of_bonding": 3, "is_polar": false, "nearest_neighbours_Å": {"Cr–F": 1.97, "Tl–F": 2.98}, "neighbours": {"Tl": "12 F (8 at 2.98 and 4 at 3.10 Å) [TlF₁₂ cuboctahedron]", "Cr": "6 F (2 at 1.97, 2 at 2.01 and 2 at 2.40 Å) [CrF₆ octahedron, uneven bonds]", "F1": "2 Cr at 2.01 Å (180° apart) and 4 Tl at 3.10 Å", "F2": "2 Cr at 1.97 and 2.40 Å (180° apart) and 4 Tl at 2.98 Å"}, "shortest_distances_of_other_pairs_Å": {"Tl–Cr": 3.69}, "lowest_mixture_of_other_formulas": [{"formula": "TlCrF4", "space_group": "C2/c", "share_of_atoms": 0.9, "formation_energy_eV_per_atom": -2.726, "structure_is_by_analogy": true}, {"formula": "Cr", "share_of_atoms": 0.05}, {"formula": "Tl", "share_of_atoms": 0.05}], "energy_above_that_mixture_meV_per_atom": 32}, "structure": {"cell": {"a": 6.191, "c": 4.011}, "sites": [["Tl", "2a", 0, 0, 0], ["Cr", "2c", 0, 0.5, 0.5], ["F", "2d", 0, 0.5, 0], ["F", "4h", 0.2254, 0.7254, 0.5]], "relaxed_in": "r²SCAN+U (U = 1 eV on Cr)", "before_relaxation": {"source": "a calculated one from the Alexandria database", "space_group": "P4/mbm", "cell": {"a": 6.265, "c": 4.128}, "sites": [["Tl", "2a", 0, 0, 0], ["Cr", "2c", 0, 0.5, 0.5], ["F", "2d", 0, 0.5, 0], ["F", "4h", 0.2283, 0.7283, 0.5]]}}, "notes_on_the_results": {"notes": ["Through its 12 F, Tl shares faces with 6 Tl and 8 Cr, and corners with 12 Tl. Through its 6 F, Cr shares faces with 8 Tl, and corners with 6 Cr (Cr–F–Cr 180°).", "Another structure of this formula, one built by analogy with a form of TlMnF₃, in space group P4/mmm, lies 30 meV per atom above the crystal.", "The lowest calculated mixture of competing phases rests on the fitted energy of Cr, with which that metal's compounds are usually off by 0.1 eV for each of its atoms, and seldom by over 0.3. Alloys and other metal-rich compounds of Cr are left out in r²SCAN+U, and one of them might lower the mixture.", "Occupations of the d shells' natural orbitals, out of 1 for each spin, with U = 1 eV on Cr: Cr, majority 0.99 × 3, 0.93, 0.19 and minority 0.13, 0.06 × 2, 0.04 × 2.", "The electrons with a U may settle in several states, and this is the lowest that a search found in this cell."]}, "run_times": {"relaxation_and_ground_state": ["The learned potential PET-OMat, first guess at the structure, which DFT may not use (10 atoms): 11 s on 4 vCPUs (AMD EPYC).", "Our DFT code, r²SCAN+U single point, 14 runs (spin-polarised): from 7 s (10 atoms, 54 k-points) to 25 s (20 atoms, 32 k-points, light settings) on 4 vCPUs (Intel Xeon), summing to 3.3 min.", "Our DFT code, r²SCAN+U search for the lowest filling of the orbitals, 2 runs (spin-polarised, light settings): 10 s (10 atoms, 16 k-points) and 11 s (20 atoms, 8 k-points) on 4 vCPUs (Intel Xeon).", "Our DFT code, r²SCAN+U relaxation (10 atoms, 54 k-points, spin-polarised, 6 steps): 19 s on 4 vCPUs (Intel Xeon).", "Our DFT code, r²SCAN+U relaxation, 3 runs (spin-polarised): from 5 s (10 atoms, 250 k-points, 2 steps) to 24 s (20 atoms, 150 k-points, 5 steps) on 16 vCPUs, summing to 42 s.", "Our DFT code, r²SCAN+U single point with band energies, 3 runs (20 atoms, 150 k-points, spin-polarised): from 7 s (bands at 18 k-points) to 33 s (bands at 65 k-points) on 16 vCPUs, summing to 67 s.", "Our DFT code, r²SCAN+U single point with band energies (20 atoms, 36 k-points, bands at 12 k-points, spin-polarised): 26 s on 4 vCPUs (Intel Xeon).", "Our DFT code, r²SCAN+U+SOC single point with band energies, 2 runs (20 atoms, 36 k-points): 32 s (bands at 12 k-points) and 39 s (with a search for the band edges over many further k-points) on 16 vCPUs (Intel Xeon).", "Together these used 66 vCPU-minutes."]}}